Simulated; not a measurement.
{"formula": "BaEu2ZnO5", "space_group": "Pnma", "property": "a calculation that gave no result", "of": "the electronic and static permittivities, Born charges and optical vibrations at Γ", "method": {"name": "the dielectric response, starting from the crystal as relaxed in B3LYP", "program": "Our DFT code and perhaps 0.2.0", "in_general": "Perturbation theory gives the electronic permittivity and, except in most magnets, the Born charges. Where it can't take the ground state's functional, another stands in. Harmonic vibrations give the ions' part. Against measurements, r²SCAN's electronic permittivity was typically 5% off (HSE06's 2%), at worst 31% high or 66% low, and the top frequency 3%. Across 120 crystals, r²SCAN's static permittivity was typically 4% off below 20, and 21% above. Our DFT code gives the electrons' response and force constants. A repeat uses VASP. Our own scripts take slopes where runs give only forces or Berry phases, impose symmetry and sum rules, find the modes, and apply Gonze and Lee's formulas."}, "notes": ["Its times may leave out other runs that it had begun."], "structure": {"cell": {"a": 12.64, "b": 5.833, "c": 7.288}, "sites": [["Ba", "4c", 0.1016, 0.25, 0.074], ["Eu", "4c", 0.2092, 0.25, 0.6145], ["Eu", "4c", 0.4263, 0.25, 0.8946], ["Zn", "4c", 0.3523, 0.25, 0.3056], ["O", "4c", 0.4025, 0.25, 0.565], ["O", "8d", 0.0671, 0.5043, 0.6632], ["O", "8d", 0.225, 0.0032, 0.3512]], "relaxed_in": "B3LYP", "starting_structure": "a measured one from the Crystallography Open Database"}, "notes_on_the_results": {"notes": ["It was stopped before it finished."]}, "run_times": {"this_calculation": ["Our DFT code, B3LYP DFPT Γ-point phonons with their ground state, unfinished (72 atoms, 4 k-points, spin-polarised): 15 h on 32 vCPUs (Intel Xeon).", "Our DFT code, B3LYP single point (72 atoms, 12 k-points, spin-polarised): 4.0 min on 16 vCPUs (AMD EPYC).", "Our DFT code, B3LYP DFPT permittivity and Born charges with their ground state, unfinished (72 atoms, 12 k-points, spin-polarised): 18 h on 32 vCPUs (Intel Xeon).", "Together these used 1071 vCPU-hours."]}}